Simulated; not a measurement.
{"formula": "Zn(N3)2", "space_group": "C2", "property": "elastic stiffness", "method": {"name": "r²SCAN, from the stresses under strains of about 1% with the atoms relaxed, at 0 K", "program": "dft", "known_error": "In our tests of r²SCAN on semiconductors and insulators without moments, the bulk modulus was typically 6% from the measured one (167 crystals), and the shear modulus 4%, mostly too high (57)."}, "notes": ["The constants are the independent ones, in Voigt's notation, with x along a and y in the plane of a and b.", "The first three moduli are a polycrystal's, as Hill's means of Reuss's and Voigt's bounds, and they give the sound speeds and the Debye temperature. The hydrostatic bulk modulus is a single crystal's, in the limit of zero pressure. The minimum conductivity is Cahill's estimate of what vibrations alone would carry in the same solid fully disordered, at high temperature, and isn't the crystal's.", "An elastically stable crystal can still have unstable vibrations.", "The remaining notes are on the crystal's structure and ground state.", "r²SCAN makes azides too stable beside N₂. So an azide can seem stable though the real one would release energy by giving off N₂.", "The gap in r²SCAN is typically 20 to 30% too narrow, by our tests."], "caution": "Some of these results are doubtful; see the notes after them.", "values": {"bulk_modulus_GPa": 20.4, "shear_modulus_GPa": 7.8, "young_modulus_GPa": 20.7, "poisson_ratio": 0.33, "elastically_stable": true, "elastic_constants_GPa": {"C11": 38.5, "C12": 18.4, "C13": 5.7, "C22": 33.0, "C23": 11.8, "C33": 42.7, "C44": 6.5, "C55": 3.7, "C66": 14.2, "C15": -4.1, "C25": 2.4, "C35": 4.4, "C46": 1.0}, "density_g_per_cm3": 2.52, "hydrostatic_bulk_modulus_GPa": 20.2, "bulk_modulus_bounds_GPa": [20.2, 20.7], "shear_modulus_bounds_GPa": [5.5, 10.1], "universal_anisotropy_index": 4.2, "bulk_over_shear_modulus": 2.62, "young_moduli_along_x_y_z_GPa": [19.3, 18.2, 33.9], "linear_compressibilities_along_x_y_z_per_TPa": [12.3, 18.2, 18.9], "longitudinal_sound_speed_km_per_s": 3.5, "transverse_sound_speed_km_per_s": 1.76, "mean_sound_speed_km_per_s": 1.97, "debye_temperature_K": 243, "minimum_lattice_thermal_conductivity_W_per_m_K": 0.67}, "structure": {"cell": {"a": 10.97, "b": 5.635, "c": 7.185, "beta": 117.37}, "sites": [["Zn", "4c", 0.1412, 0, 0.931], ["N", "2a", 0, 0.4399, 0], ["N", "2a", 0, 0.641, 0], ["N", "2a", 0, 0.8579, 0], ["N", "2b", 0, 0.1806, 0.5], ["N", "4c", 0.0848, 0.1899, 0.6738], ["N", "4c", 0.1555, 0.6727, 0.4965], ["N", "4c", 0.1875, 0.6871, 0.6706], ["N", "4c", 0.2191, 0.7072, 0.856]], "relaxed_in": "r²SCAN", "starting_structure": "a calculated one from the Materials Cloud three-dimensional crystals database, as copied in the data set Massive Atomic Diversity"}, "ground_state": {"method": "r²SCAN", "program": "dft", "energy_above_hull_meV_per_atom": 415, "magnetic_order": "none"}, "notes_on_the_results": {"notes": ["The crystal is so anisotropic that its polycrystal's shear modulus, and what follows from that, is only a rough guide."]}, "run_times": {"this_property": ["r²SCAN relaxation in a fixed cell for the elastic constants, 9 runs (14 atoms, 100 k-points): from 10 s (4 steps) to 22 s (6 steps) on 16 vCPUs (AMD EPYC), summing to 2.5 min."]}}